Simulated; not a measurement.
{"formula": "Li2BaU2S7", "space_group": "I4/mmm", "property": "effective masses", "method": {"name": "r²SCAN without spin–orbit coupling or phonons, as the bare bands' conductivity masses, averaged over each edge's carriers at 300 K", "program": "The DFT code and BoltzTraP2 26.3.1"}, "notes": ["A carrier's mass is the harmonic mean over directions.", "The distance to the next band is the least at one k-point, among the states within 0.1 eV of the edge.", "The masses are averaged over magnetic domains.", "Spin–orbit coupling splits a degenerate valence top, and can make the holes' density-of-states mass lighter.", "The moments are held in their order, which a real crystal may have lost at 300 K. Another order, even of nearly the same energy, can halve or double a heavy mass.", "Values are capped at 50 mₑ. A heavier mass is only rough, and the interpolation's noise can make it far too light.", "In reality an actinide's 5f bands are much changed by spin–orbit coupling and by correlation, which are left out, so the figures for any edge that is made of them are only a rough guide.", "The remaining notes are on the crystal's structure and ground state.", "A partly filled 5f shell has several states in r²SCAN, and a calculation can end in one that is up to 0.1 eV per atom above the lowest, with another gap and another ranking of the magnetic orders.", "The ground state's moments on uranium are the spins alone, without the orbital moments that spin–orbit coupling brings. The real moments on uranium, and their order, may be quite different, or they may vanish.", "r²SCAN puts the filled 5f levels of uranium too high and the empty ones too low, so the real gap may be much wider than r²SCAN's.", "With spin–orbit coupling a gap in r²SCAN is usually too narrow, so it needn't be nearer the real one than the gap without.", "r²SCAN can choose the wrong magnetic order, or give one to a crystal that really has none."], "caution": "Some of these results are doubtful; see the notes after them.", "values": {"electron_mass_mₑ": 6.8, "electron_masses_by_direction_mₑ": {"in the ab plane": 5.0, "along c": 27}, "electron_density_of_states_mass_mₑ": 14, "effective_density_of_conduction_states_at_300_K_per_cm3": 1.3e+21, "distance_to_the_next_conduction_band_of_its_spin_eV": 0.0, "hole_mass_mₑ": "over 50", "hole_masses_by_direction_mₑ": {"in the ab plane": "over 50", "along c": "over 50"}, "hole_density_of_states_mass_mₑ": 34, "effective_density_of_valence_states_at_300_K_per_cm3": 4.9e+21, "distance_to_the_next_valence_band_of_its_spin_eV": 0.0}, "structure": {"cell": {"a": 5.235, "c": 21.132}, "sites": [["Li", "4d", 0, 0.5, 0.25], ["Ba", "2a", 0, 0, 0], ["U", "4e", 0, 0, 0.3769], ["S", "2b", 0, 0, 0.5], ["S", "4e", 0, 0, 0.2599], ["S", "8g", 0, 0.5, 0.1126]], "relaxed_in": "r²SCAN", "starting_structure": "a calculated one from the Alexandria database"}, "ground_state": {"method": "r²SCAN", "program": "dft", "energy_above_hull_meV_per_atom": 41, "magnetic_order": "antiferromagnetic"}, "notes_on_the_results": {"notes": ["Holes: 180 mₑ in the ab plane and 2800 along c, with a harmonic mean of 260. Their density-of-states mass, with all bands and valleys, is 33.8 mₑ. Two bands of one spin meet at the edge, to within 5 meV.", "The magnetic cell is twice as large as the crystal's primitive cell. That folds the bands, so the next band can be the same one, brought from another wavevector."], "on_the_method": {"known_error": "We have no test on magnets or on bands as narrow as its electrons' and holes', whose masses depend strongly on the functional, and whose real carriers often hop as small polarons."}}, "run_times": {"this_property": ["r²SCAN single point with band energies, 7 runs (24 atoms, 75 k-points, spin-polarised): from 33 s (bands at 1 k-point) to 6.9 min (bands at 320 k-points) on 16 vCPUs, summing to 18 min.", "BoltzTraP2, band interpolation and Boltzmann transport (24 atoms, 34 bands, 426 irreducible k-points): 16 s on 4 vCPUs (Intel Xeon).", "Together these used 4.7 vCPU-hours."]}}